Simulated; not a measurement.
{"formula": "SiP", "space_group": "Cmc2_1", "property": "the gap in a hybrid that is tuned to an exact condition in this crystal", "method": {"name": "an optimally tuned hybrid, starting from the crystal as relaxed in r²SCAN+rVV10", "program": "Our DFT code; Quantum ESPRESSO 7.5 and the patched development version 8.0dev_s227 for the tuning; Wannier90 4.0.3", "run_in": "an optimally tuned hybrid", "in_general": "It is a PBE-based variant of Wing et al.'s hybrid (arXiv:2012.03278). Exact exchange has a share 1/ε∞ at long range. At short range it is tuned until removing an electron from a valence Wannier function costs its level's depth. Elements beyond Ni bring spin–orbit coupling. On 16 simple solids' measured cells, ours missed measured gaps by 0.13 eV on average, 0.4 at worst, allowing for omitted zero-point motion. Quantum ESPRESSO gives the energies, Wannier90 the function, pydefect the images' term and our DFT code the bands. Our own scripts find the share and the function's level and spread, and take spin–orbit coupling and off-mesh edges from a simpler hybrid.", "caveats": ["With r²SCAN's permittivity in place of a hybrid's, this version's gaps lay 0.1 eV under the published method's on average in 16 solids, and 0.3 eV under at most."]}, "notes": ["The crystal as relaxed in r²SCAN+rVV10 was calculated, with no atom moved, in a hybrid based on PBE whose share of exact exchange changes smoothly with the distance between electrons, from one value to another, and is half-way at 1.3 Å. That distance, set by a range parameter of 0.2 per bohr, is held fixed. Quantum ESPRESSO and Wannier90 tuned the share, and our DFT code gave the bands."], "caution": "Some of these results are doubtful; see the notes after them.", "values": {"band_gap_by_the_optimally_tuned_hybrid_in_eV": 1.98, "excess_of_the_least_direct_gap_over_the_band_gap_by_the_optimally_tuned_hybrid_in_eV": 0.12, "tuned_share_of_exact_exchange_at_short_range_in_%": 21.8, "spread_of_the_Wannier_function_that_it's_tuned_on_in_Å²": 3.02}, "structure": {"cell": {"a": 3.518, "b": 20.508, "c": 13.827}, "sites": [["Si", "4a", 0, 0.0599, 0], ["Si", "4a", 0, 0.1707, 0.0416], ["Si", "4a", 0, 0.2021, 0.6129], ["Si", "4a", 0, 0.205, 0.4438], ["Si", "4a", 0, 0.4326, 0.9288], ["Si", "4a", 0, 0.4356, 0.0981], ["P", "4a", 0, 0.0004, 0.6401], ["P", "4a", 0, 0.1138, 0.3521], ["P", "4a", 0, 0.2311, 0.9018], ["P", "4a", 0, 0.3106, 0.6423], ["P", "4a", 0, 0.3444, 0.1897], ["P", "4a", 0, 0.4589, 0.3993]], "relaxed_in": "r²SCAN+rVV10", "starting_structure": "a measured one from the Crystallography Open Database"}, "notes_on_the_results": {"notes": ["At long range the share is 11.8%, the inverse of the electronic permittivity, which by perturbation theory in r²SCAN is 8.47, the mean of the principal values 6.66, 9.04 and 9.72.", "The share at short range was tuned on a Wannier function of the topmost isolated valence bands (3.5 per formula unit). Of the functions nearest to P, which make up 69% of the levels near the valence top, it had the highest mean level in a first trial. Its centre is at P, and its spread is 3.02 Å². The functions nearest to Si make up 31%, and tuning on one of them could move the gap by a few tenths of an eV or more.", "In exact theory, taking an electron out of the highest filled level costs just that level's depth. A solid's bands are too spread out to show whether a hybrid obeys this, so it is asked of the function. In a cell of 72 atoms, with 0.20 eV added for the hole's periodic images, taking the electron out cost 0.01 eV more than the depth at a share of 21%, and 0.04 eV less than the depth at a share of 25%. A straight line through those gives the tuned share, 21.8%. An error of a tenth in the images' term would move that by 1.7 points.", "Band gap in the tuned hybrid, without spin–orbit coupling: 1.98 eV, indirect, from a point near k = (0.07, 0.11, 0) to a point near k = (0.36, 0.93, 0). The least direct gap is 2.10 eV, at a point near k = (0, 0.28, 0). Here k is in the reciprocal axes of the conventional cell."]}, "run_times": {"this_calculation": ["Our DFT code, r²SCAN DFPT permittivity and Born charges with their ground state (24 atoms, 40 k-points, 80-point k-mesh for the field's response in a reduced basis, 224-point k-mesh for the sum of the electric susceptibility): 1.9 min on 16 vCPUs (AMD EPYC).", "pydefect, image-charge correction: 3 s on 4 vCPUs (AMD EPYC).", "Our DFT code, PBE-based global hybrid single point with band energies (24 atoms, 40 k-points, bands at 8 k-points): 7.8 min on 32 vCPUs (AMD EPYC).", "Our DFT code, range-separated hybrid single point (24 atoms, 40 k-points): 1.9 min on 32 vCPUs (Intel Xeon)."]}}